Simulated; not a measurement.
{"formula": "KLiTe", "space_group": "P4/nmm", "property": "Seebeck coefficient against doping and temperature", "of": {"carriers": "holes"}, "method": {"name": "Boltzmann equation at a constant relaxation time, on HSE06's bands with spin–orbit coupling, as our own script fitted them to its levels and r²SCAN's", "program": "The DFT code and BoltzTraP2 26.3.1", "known_error": "In our only tests with gaps over 1 eV in r²SCAN, on three oxides and TiCoSb, whose gaps reach 2.2 eV, it fell short of all 14 measured coefficients, typically by a third."}, "notes": ["BoltzTraP2 interpolated the bands from 72 k-points that symmetry leaves distinct, and misses further points near the edges by about 1 meV.", "Each mass is that of one parabolic band with as many holes and the same conductivity or Seebeck coefficient.", "While one sign of carrier conducts, the coefficient depends on how the relaxation time changes with energy, and not on its length. The second set of values has scattering in proportion to the density of states, which in doped crystals missed measurements by more, nearly always falling short, and sometimes had the wrong sign.", "Doping only moves the Fermi level in the static crystal's bands, which is crude at 10²¹ per cm³. Phonon drag and polarons are left out, and whether the crystal can be so doped or so heated isn't calculated.", "The remaining notes are on the crystal's structure and ground state.", "The gap in r²SCAN+rVV10 is typically 20 to 30% too narrow, by our tests.", "With spin–orbit coupling a gap in r²SCAN+rVV10 is usually too narrow, so it needn't be nearer the real one than the gap without."], "caution": "Some of these results are doubtful; see the notes after them.", "values": {"net_doping_per_cm3": [1e+18, 1e+19, 1e+20, 1e+21], "seebeck_coefficient_microvolt_per_K": {"300 K": [532, 334, 144, 51], "600 K": [621, 423, 231, 96], "900 K": [687, 489, 295, 135]}, "seebeck_coefficient_with_scattering_by_density_of_states_microvolt_per_K": {"300 K": [492, 296, 107, 11], "600 K": [566, 367, 172, 33], "900 K": [619, 420, 225, 65]}, "seebeck_coefficient_by_axis_microvolt_per_K": {"a": {"300 K": [531, 333, 142, 46], "600 K": [617, 419, 227, 92], "900 K": [683, 485, 291, 133]}, "c": {"300 K": [641, 453, 335, 114], "600 K": [798, 599, 396, 146], "900 K": [788, 590, 387, 160]}}, "conductivity_over_relaxation_time_1e18_per_ohm_m_s": {"300 K": [0.032, 0.32, 2.9, 15], "600 K": [0.023, 0.23, 2.2, 14], "900 K": [0.018, 0.18, 1.7, 14]}, "conductivity_over_relaxation_time_by_axis_1e18_per_ohm_m_s": {"a": {"300 K": [0.048, 0.47, 4.3, 21], "600 K": [0.034, 0.34, 3.2, 20], "900 K": [0.026, 0.26, 2.5, 19]}, "c": {"300 K": [0.00046, 0.0045, 0.05, 3.4], "600 K": [0.0014, 0.015, 0.17, 3.2], "900 K": [0.0022, 0.022, 0.23, 2.9]}}, "fermi_level_below_the_valence_band_top_eV": {"300 K": [-0.1, -0.04, 0.03, 0.19], "600 K": [-0.26, -0.14, -0.01, 0.17], "900 K": [-0.45, -0.27, -0.09, 0.15]}, "conductivity_mass_in_electron_masses": {"300 K": [0.88, 0.89, 0.98, 1.9], "600 K": [1.2, 1.2, 1.3, 1.9], "900 K": [1.5, 1.5, 1.6, 2.1]}, "seebeck_mass_in_electron_masses": {"300 K": [1.3, 1.3, 1.2, 1.7], "600 K": [1.3, 1.3, 1.4, 1.7], "900 K": [1.5, 1.5, 1.5, 1.8]}, "highest_power_factor_over_relaxation_time_1e10_W_per_m_K2_s": {"300 K": 6.1, "600 K": 13, "900 K": 25}, "doping_at_that_power_factor_per_cm3": {"300 K": 7e+19, "600 K": 4e+20, "900 K": 1e+21}, "seebeck_coefficient_at_that_power_factor_microvolt_per_K": {"300 K": 174, "600 K": 143, "900 K": 135}, "gap_of_these_bands_eV": 3.1}, "structure": {"origin_choice": 2, "cell": {"a": 4.806, "c": 7.647}, "sites": [["K", "2c", 0.25, 0.25, 0.3355], ["Li", "2a", 0.75, 0.25, 0], ["Te", "2c", 0.25, 0.25, 0.7999]], "relaxed_in": "r²SCAN+rVV10", "starting_structure": "a measured one from the Crystallography Open Database"}, "ground_state": {"method": "r²SCAN+rVV10", "program": "dft", "energy_above_hull_meV_per_atom": 0, "magnetic_order": "none"}, "notes_on_the_results": {"notes": ["The bands are r²SCAN's, corrected by a fit to HSE06's own levels at 58 k-points. Near the edges the fit misses a point that is left out of it by about 8 meV, on average.", "The bands have a gap of 3.10 eV, against a gap of 2.94 eV in r²SCAN with spin–orbit coupling.", "Within 0.3 eV of their top, the valence bands have maxima at Γ (one valley) and at Γ (one valley, 0.16 eV lower).", "The values without an axis are for grains of all orientations side by side. It can conduct under 5% as well along c as it does at best, so the coefficient there is of little use.", "The highest power factor is sought among the dopings of 10¹⁷ to 10²¹ per cm³ that give the coefficient the carriers' own sign, and leave the Fermi level within 0.5 eV of the gap. At 900 K it is still rising at one of those limits.", "The remaining notes are on the crystal's structure and ground state.", "Learned potentials relaxed some other structures of this formula and put them higher, and DFT didn't calculate them, so one may still be lower."]}, "run_times": {"this_property": ["r²SCAN single point, 2 runs (6 atoms): 5 s (75 k-points) and 6 s (216 k-points) on 4 vCPUs (Intel Xeon).", "r²SCAN single point with band energies, 2 runs (6 atoms, 75 k-points): 5 s (bands at 11 k-points) and 7 s (bands at 58 k-points) on 4 vCPUs (Intel Xeon).", "r²SCAN+SOC single point with band energies, 2 runs (6 atoms, 75 k-points): 7 s (bands at 32 k-points) and 8 s (bands at 43 k-points) on 16 vCPUs (AMD EPYC).", "r²SCAN+SOC single point with band energies, 2 runs (6 atoms, 75 k-points): 13 s (bands at 21 k-points) and 17 s (bands at 10 k-points) on 4 vCPUs.", "Gaussian-process model of a hybrid's correction to the bands, 3 runs: 1 to 2 s each on 4 vCPUs (Intel Xeon), summing to 4 s.", "HSE06+SOC single point with band energies, 2 runs (6 atoms, 32 k-points, light settings): 57 s (bands at 20 k-points) and 59 s (bands at 28 k-points) on 16 vCPUs (AMD EPYC).", "BoltzTraP2, band interpolation and Boltzmann transport (6 atoms, 8 bands, 72 irreducible k-points): 5 s on 4 vCPUs (Intel Xeon).", "BoltzTraP2, band interpolation and search for valleys (6 atoms, 8 bands, 72 irreducible k-points): 3 s on 4 vCPUs (Intel Xeon).", "Together these used 39 vCPU-minutes."]}}